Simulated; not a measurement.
{"formula": "Na2LiGaP2", "space_group": "Cmce", "property": "electric field gradients and quadrupole couplings", "method": {"name": "r²SCAN", "program": "dft", "known_error": "In our tests on 74 crystals, 83 quadrupole couplings of various elements lay typically 10% from the measured ones, and within 25% four times in five, though small ones can be far off."}, "notes": ["The gradients are for atoms at rest. Vzz is the tensor's principal value of largest size. A coupling is the size of eQVzz/h, for the isotope's tabulated quadrupole moment Q (Stone, IAEA, INDC(NDS)-0833, 2021). A site's number counts its element's sites in the structure's order.", "The remaining notes are on the crystal's structure and ground state.", "The gap in r²SCAN is typically 20 to 30% too narrow, by our tests."], "values": {"sites": {"Na1": {"Vzz_1e21_V_per_m2": 0.32, "asymmetry": 0.02, "isotope": "23Na", "quadrupole_coupling_size_MHz": 0.793, "highest_NQR_line_MHz": 0.396}, "Na2": {"Vzz_1e21_V_per_m2": -0.23, "asymmetry": 0.53, "isotope": "23Na", "quadrupole_coupling_size_MHz": 0.572, "highest_NQR_line_MHz": 0.299}, "Li": {"Vzz_1e21_V_per_m2": 0.013, "asymmetry": 0.18, "isotope": "7Li", "quadrupole_coupling_size_MHz": 0.013, "highest_NQR_line_MHz": 0.006}, "Ga": {"Vzz_1e21_V_per_m2": 0.33, "asymmetry": 0.18, "Vzz_axis": "along a", "isotope": "69Ga", "quadrupole_coupling_size_MHz": 1.35, "highest_NQR_line_MHz": 0.679}, "P1": {"Vzz_1e21_V_per_m2": -5.58, "asymmetry": 0.6}, "P2": {"Vzz_1e21_V_per_m2": -5.45, "asymmetry": 0.44}}}, "structure": {"cell": {"a": 11.641, "b": 13.576, "c": 5.727}, "sites": [["Na", "8e", 0.25, 0.1792, 0.25], ["Na", "8f", 0, 0.177, 0.7174], ["Li", "8d", 0.381, 0, 0], ["Ga", "8d", 0.132, 0, 0], ["P", "8e", 0.25, 0.3959, 0.25], ["P", "8f", 0, 0.1041, 0.2145]], "relaxed_in": "r²SCAN", "starting_structure": "a calculated one from the Open Quantum Materials Database"}, "ground_state": {"method": "r²SCAN", "program": "dft", "energy_above_hull_meV_per_atom": 0, "magnetic_order": "none"}, "notes_on_the_results": {"notes": ["By Löwdin's projections, Ga's p orbital along the axis of Vzz holds 0.66 electrons, and the two across it 0.71 each on average. These counts move charge from anions to cations, so they compare only between sites with like neighbours, and to about 0.03 electron. In our tests an imbalance of under 0.2 electron followed the gradient poorly."]}, "run_times": {"this_property": ["r²SCAN single point with electric field gradients (24 atoms, 120 k-points): 15 s on 16 vCPUs (Intel Xeon).", "r²SCAN single point (24 atoms, 120 k-points): 10 s on 16 vCPUs (Intel Xeon).", "Together these used 6.7 vCPU-minutes."]}}